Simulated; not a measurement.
{"formula": "BaSn2F6", "space_group": "C2/c", "property": "large polarons", "method": {"name": "r²SCAN, by Fröhlich's model and Feynman's solution of it, from the band masses, the Born charges and the vibrations at Γ", "program": "dft", "known_error": "In our tests on six simple semiconductors and halides, the electrons' coupling lay within 20% of the value that follows from measurements in five (listed by Devreese, arXiv:cond-mat/0004497) and was half of it in CuCl (whose measured phonon we took from memory), and holes, edges of d or f bands and compounds of Pb, Bi or Po weren't tested."}, "notes": ["Spin–orbit coupling is left out. Where an edge is made of the levels of Sn, other than s levels, it can change that carrier's mass severalfold, and the other values change with the mass.", "Masses are in electron masses, at the polar phonons' energy from each band edge, and α is the Fröhlich coupling. The model leaves out short-range forces, which can trap a carrier whatever its α.", "Here k is in the reciprocal vectors of the cell that is given.", "The remaining notes are on the crystal's structure and ground state.", "The gap of a halide in r²SCAN is typically 25 to 35% too narrow, by our tests."], "caution": "Some of these results are doubtful; see the notes after them.", "structure": {"cell": {"a": 11.934, "b": 8.185, "c": 8.412, "beta": 126.37}, "sites": [["Ba", "4e", 0, 0.1396, 0.25], ["Sn", "8f", 0.1615, 0.4064, 0.7434], ["F", "8f", 0.0866, 0.3648, 0.1184], ["F", "8f", 0.14, 0.0066, 0.6082], ["F", "8f", 0.1941, 0.3821, 0.5268]], "relaxed_in": "r²SCAN", "starting_structure": "a calculated one from the Alexandria database"}, "values": {"electron_frohlich_coupling": 6.56, "electron_polaron_binding_meV": null, "electron_polaron_mass_m_e": null, "hole_frohlich_coupling": 12.5, "hole_polaron_binding_meV": null, "hole_polaron_mass_m_e": null, "mean_longitudinal_polar_phonon_meV": 30}, "ground_state": {"method": "r²SCAN", "program": "dft", "energy_above_hull_meV_per_atom": 0, "magnetic_order": "none"}, "notes_on_the_results": {"notes": ["ε∞ is 2.86 and ε₀ is 14.7, and 1/ε∞ − 1/ε₀, as a mean over directions, is 0.276. The longitudinal polar modes that screen most lie between 11 and 60 meV. One mean stands for them only roughly.", "Electrons, at a point near k = (0.04, 0.61, 0.26): the conductivity mass is 1.1, and α uses ⟨√m⟩² = 1.1. Summed over the polar modes, α is 6.56, and with a mean phonon of 30 meV the length √(ħ/2mω) is 10.6 Å. The polaron is bound by 226 meV, and its mass is 15. The polaron's binding and mass count as no value, since so strongly coupled a carrier may well trap itself and hop, which a large polaron's model doesn't describe. At 0.25 Å⁻¹ from this edge the band is still within 0.04 eV of it, where even the heaviest fitted mass would put it 0.12 eV away. So the band is flatter along that way than the model takes it to be, or has another valley there, and these carriers' values are rough. Another valley at a point near k = (0.65, 0.06, −0.28), 0.08 eV further from the gap, is left out.", "Holes, at Γ: the conductivity mass is 3.1, and α uses ⟨√m⟩² = 4.3. Summed over the polar modes, α is 12.55, and with a mean phonon of 31 meV the length √(ħ/2mω) is 5.4 Å. The polaron is bound by 597 meV, and its mass is 6500. With the band's anisotropy, the coupling is taken to add to the polaron's mass as α = 18.68 would in a round band. By direction and band, the masses run from about 1.2 to 13 or more, so one mass stands for them only roughly. The polaron's binding and mass count as no value, since so strongly coupled a carrier may well trap itself and hop, which a large polaron's model doesn't describe."]}, "run_times": {"this_property": ["r²SCAN DFPT Γ-point phonons, permittivity and Born charges with their ground state (18 atoms, 36 k-points, further k-points of its own for the field's response): 38 s on 16 vCPUs (AMD EPYC).", "r²SCAN single point with band energies, 2 runs (18 atoms, 36 k-points): 13 s (bands at 105 k-points) and 28 s (bands at 393 k-points) on 16 vCPUs (AMD EPYC).", "r²SCAN single point with band energies, 3 runs (18 atoms, 36 k-points): from 13 s to 16 s (both of those: bands at 15 k-points) on 4 vCPUs (AMD EPYC), summing to 45 s.", "Together these used 24 vCPU-minutes."]}}